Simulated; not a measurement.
{"formula": "K3Sb(NO3)3F3", "space_group": "Cmc2_1", "property": "piezoelectric response", "method": {"name": "r²SCAN, from the Berry phases and stresses of strained cells, the Born charges and the vibrations at Γ, at 0 K", "program": "dft", "known_error": "In our tests of r²SCAN on three crystals like wurtzite, d₃₃ was 2 to 20% from the measured one, and a soft crystal's coefficients, or those whose electrons' and atoms' parts largely cancel, can be much further off."}, "notes": ["The values leave out spin–orbit coupling.", "The remaining notes are on the crystal's structure and ground state.", "The gap in r²SCAN is typically 20 to 30% too narrow, by our tests."], "values": {"largest_longitudinal_e_C_per_m2": null, "largest_longitudinal_d_pC_per_N": null, "largest_shear_d_pC_per_N": null, "size_of_hydrostatic_d_pC_per_N": null, "largest_longitudinal_g_mV_m_per_N": null, "largest_thickness_coupling_k2_percent": null, "largest_shear_thickness_coupling_k2_percent": null, "largest_clamped_film_e31f_C_per_m2": null, "largest_harvesting_figure_GPa": null, "e_C_per_m2": null, "d_pC_per_N": null}, "structure": {"cell": {"a": 11.363, "b": 13.875, "c": 7.232}, "sites": [["K", "4a", 0, 0.0998, 0], ["K", "8b", 0.2074, 0.323, 0.2771], ["Sb", "4a", 0, 0.3658, 0.8442], ["N", "4a", 0, 0.2008, 0.4794], ["N", "8b", 0.2375, 0.0533, 0.2589], ["O", "4a", 0, 0.2188, 0.3091], ["O", "8b", 0.0955, 0.1935, 0.5641], ["O", "8b", 0.1493, 0.0003, 0.2518], ["O", "8b", 0.18, 0.4686, 0.8707], ["O", "8b", 0.2465, 0.1258, 0.1593], ["F", "4a", 0, 0.4214, 0.0904], ["F", "8b", 0.1148, 0.2724, 0.9477]], "relaxed_in": "r²SCAN", "starting_structure": "a calculated one from the Materials Project"}, "ground_state": {"method": "r²SCAN", "program": "dft", "energy_above_hull_meV_per_atom": 52, "magnetic_order": "none"}, "notes_on_the_results": {"notes": ["No reliable coefficients were found. A vibration at Γ is imaginary, at 45i cm⁻¹, so in r²SCAN the crystal would distort, unless zero-point motion or heat holds it. The response to a strain is given only at a minimum. That vibration's kinetic energy is 82% O. Moving the atoms along the vibration at 45i cm⁻¹ would lower the space group to P2_1."]}, "run_times": {"this_property": ["r²SCAN DFPT Γ-point phonons, permittivity and Born charges with their ground state (38 atoms, 16 k-points, further k-points of its own for the field's response): 4.2 min on 4 vCPUs (AMD EPYC 9R45)."]}}